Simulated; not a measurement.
{"title": "Electromigration barriers: the Si adatom on TiSi2(111)", "crystal": {"formula": "TiSi2", "structure": "C54", "space group": "Fddd (70)", "r²SCAN conventional cell's edges in Å, and its angles": [4.779, 8.228, 8.522, 90.0, 90.0, 90.0]}, "face": "A bare cut whose top atoms have shifted to the lowest form that was found within its own cell. The learned potentials PET-MAD and PET-OMat searched each of this plane's 6 cuts for such forms, and DFT relaxed their lowest few. Such a form can have a whole layer shifted, or atoms exchanged. Another cut was the lowest before that search, but in deeper slabs this form lies 0.05 J/m² (about 3% of the plane's surface energy) under it in r²SCAN. The lower one is richer in Si, so their order is that for a stoichiometric bulk's chemical potentials at 300 °C, and can reverse in a bulk that is short of Si. There was no search for a wider reconstruction. It has Si outermost. Of the 5 densest lattice planes that were compared, this had the lowest r²SCAN surface energy, as the mean of an ideal cut's two sides. Those cuts are all between whole layers. A face with only part of its top layer wasn't among them, and can be lower.", "method": "Plane-wave PAW DFT, in a periodic slab of 90 atoms, 8.6 Å thick, with its lowest layers held, about 15 Å of vacuum and a dipole correction, at the perfect crystal's lattice at 0 K, with no spin–orbit coupling or zero-point energy. The learned potential PET-MAD proposed the starting structures, and gives none of the values. Structures and vibrations are r²SCAN's, without spin, with 0.25 eV of Gaussian smearing and k-points about 0.22 Å⁻¹ apart. Energies are single points on an interpolated mesh that is twice as fine, extrapolated from 0.15 eV of smearing to none, each with a search for lower electronic and magnetic states at 0.27 Å⁻¹. PBEsol and RPBE take those structures, scaled to their own volumes of the crystal. The smooth cutoff's middle is 360 eV in r²SCAN and 360 eV in the others. The vibrations of form 2, form 3, form 4, the saddle of hop 5 and the saddle of hop 6 were run separately, in 26 minutes on an H100, and aren't among its listed runs.", "lab_check": "This method missed its lab check. The main method differed from 11 measured barriers of a metal's own adatom, on faces of Al, Cu, Ir, Rh and W, by 22% on average (9 too high), and gave no value for 1 more. Our limit for passing is 20%. Vacancies, formation energies and compounds' faces are unchecked.", "our_tests": "In r²SCAN, on pure metals, larger slabs moved 47 defects' easiest barriers on average by 5% of their mean size (0.29 eV at most, and 8 by over 10%), their formation energies by 10% (0.22 eV, and 22), and 39 activation energies by 4% (0.28 eV, and 7). Denser k-points moved barriers and activation energies by under 1% on average, and δD's prefactor by up to twofold. Compounds' faces weren't tested so. A search can miss a lower form or route. ", "about": "As this defect travels it carries 1 Si atom with it. A migration barrier is the highest saddle of the lowest route found on which the defect advances without end, over the lowest form that has the same atoms, which needn't lie on that route. How much it carries depends on its number too, so the activation energy adds its formation energy, with atoms taken from or given to the bulk. That is an effective energy at 300 °C, with the chemical potentials that the bulk's single defects set at the exact composition. δD is its number per area in equilibrium, with its vibrations' entropy, times its diffusion coefficient and an atom's volume, on a terrace with no steps or thermal expansion. Neither δD nor the activation energy is given where it forms for under 0.15 eV in this slab, since a face with so cheap a defect wouldn't stay in this form. Rates are from classical harmonic transition-state theory, with the forms in equilibrium with each other, and are poor for barriers under about 0.15 eV. All methods use r²SCAN's vibrations of all the free atoms, in which any mode under 1.0 THz counts as that, but for a saddle's unstable one. Diffusion is that of a walk on the listed hops. A hop with no prefactor of its own takes that of r²SCAN's limiting one, and a form with no vibrations of its own takes the entropy of r²SCAN's lowest. The walk's count of parallel paths can be threefold off. The temperatures stand for a working chip, an accelerated test and the hottest step in making its wiring, at zero pressure. The current's force isn't calculated here. Lengths are in Å, volumes in Å³, charges in e and moments in μB. Bader charges are rough, and are left out where the program found their basins unstable.", "search": {"about": "The potential tried the extra atom's hops, alone and in exchange with a neighbour. The defect could have at most two further misplaced atoms or empty sites, within about 5 Å, and no deeper than 1.6 Å. That width left out its displaced neighbours. It sought no saddle over 7 eV. r²SCAN screened the likely hops by single points, and refined the lowest routes by climbing-image elastic bands.", "on the potential": {"forms": 38, "elastic bands": 1415}, "in r²SCAN": {"single points": 47, "relaxations": 14, "elastic bands": 13}}, "effective formation energy of its lowest form, eV": {"RPBE": 0.6}, "supercell": [[7.1574, 9.4709, 0.0], [-7.1147, 9.4709, 0.0], [0.0, 0.0, 24.0]], "top layers of the clean face, in r²SCAN": {"Si": {"mean Bader charge": -0.22}}, "forms, with energies over each method's lowest": [{"form": 1, "energy, eV": {"r²SCAN": 0.0, "PBEsol": 0.29, "RPBE": 0.04}, "in r²SCAN": {"parts": [{"part": "Si adatom", "height over the top": 0.68, "straight beneath": "no atom", "neighbours": {"Si": "2 at 2.35, 1 at 2.50"}, "Bader charge": 0.17}], "structure": {"elements, in order": "Si24Ti12Si43Ti12", "positions": [[0.0867, 8.6343, 6.5], [0.0201, 6.1314, 6.7788], [-2.3586, 8.0484, 7.7083], [0.0654, 4.9144, 9.2886], [1.2867, 13.3697, 6.5], [1.2201, 10.8668, 6.7788], [-1.1586, 12.7838, 7.7083], [1.2654, 9.6498, 9.2886], [-4.6707, 8.6343, 6.5], [2.4201, 15.6023, 6.7788], [0.0414, 17.5193, 7.7083], [2.4654, 14.3853, 9.2886], [-3.4707, 13.3697, 6.5], [-3.5373, 10.8668, 6.7788], [1.1987, 3.3129, 7.7083], [-3.492, 9.6498, 9.2886], [4.844, 8.6343, 6.5], [-2.3373, 15.6023, 6.7788], [2.3987, 8.0484, 7.7083], [-2.292, 14.3853, 9.2886], [-1.1133, 3.8988, 6.5], [5.9774, 10.8668, 6.7788], [3.5987, 12.7838, 7.7083], [6.0227, 9.6498, 9.2886], [-2.336, 5.5229, 8.0337], [0.0427, 7.4399, 8.9632], [-1.136, 10.2583, 8.0337], [1.2427, 12.1753, 8.9632], [0.064, 14.9938, 8.0337], [-4.7147, 7.4399, 8.9632], [-5.8934, 10.2583, 8.0337], [-3.5147, 12.1753, 8.9632], [2.4213, 5.5229, 8.0337], [4.8, 7.4399, 8.9632], [3.6213, 10.2583, 8.0337], [-1.1573, 2.7044, 8.9632], [-2.3125, 6.8688, 10.18], [-1.1718, 9.1039, 10.4682], [-0.0131, 6.2591, 11.4233], [-1.1154, 7.901, 12.8897], [0.0032, 5.1418, 13.9509], [3.524, 6.728, 15.0578], [2.3506, 12.0963, 14.303], [-1.11, 11.6045, 10.188], [0.0303, 13.8429, 10.4797], [1.1874, 10.9971, 11.4137], [0.1053, 12.627, 12.888], [1.2156, 9.7625, 13.9404], [4.6158, 11.4024, 14.9895], [-3.6447, 7.3506, 14.2994], [0.0827, 16.3519, 10.1907], [-5.9275, 9.1181, 10.5035], [2.3892, 15.7254, 11.4215], [-5.8638, 7.8721, 12.8959], [2.3789, 14.4911, 13.9447], [-1.2552, 6.8035, 15.0467], [-2.2397, 12.1025, 14.3509], [1.2448, 2.1383, 10.206], [2.3944, 4.3701, 10.4853], [-3.5608, 10.985, 11.4508], [-4.6746, 12.6258, 12.9056], [-3.3363, 9.6916, 13.9199], [0.0414, 11.4594, 15.0652], [-1.2351, 16.7638, 14.3315], [2.4436, 6.8685, 10.1855], [3.5868, 9.0999, 10.4733], [-2.3622, 15.7203, 11.4264], [3.6508, 7.8674, 12.8894], [-2.3801, 14.4912, 13.9546], [1.1791, 16.1771, 15.0682], [-0.3191, 2.8567, 14.3546], [3.6458, 11.6059, 10.1904], [-2.3616, 4.3809, 10.4712], [5.9659, 10.9653, 11.454], [-2.3417, 3.1078, 12.8277], [6.0376, 9.6671, 14.0862], [-4.5149, 11.3932, 14.9911], [1.1567, 7.3801, 14.3418], [0.5114, 1.1382, 15.7304], [1.2436, 8.4546, 11.7605], [-2.3896, 5.6904, 12.6905], [2.4407, 13.197, 11.7554], [-1.1394, 10.4235, 12.6594], [-3.5229, 8.446, 11.7438], [0.0059, 15.1506, 12.6876], [-2.3141, 13.1834, 11.7817], [-5.9543, 10.4416, 12.7974], [6.0035, 8.4512, 11.7975], [2.3606, 5.6823, 12.6994], [0.04, 3.7161, 11.7999], [3.5467, 10.3996, 12.6681]]}}}, {"form": 2, "energy, eV": {"r²SCAN": 0.01, "PBEsol": 0.58, "RPBE": 0.21}, "in r²SCAN": {"parts": [{"part": "Si adatom", "height over the top": 0.72, "straight beneath": "no atom", "neighbours": {"Si": "1 at 2.32, 1 at 2.33, 1 at 2.41"}}], "other atoms far off any site, with that distance": [["Si", 1.62], ["Si", 1.56]], "its vibrations' entropy over form 1's, in k": -1.2, "its share of these defects at 300 °C": 0.03}}, {"form": 3, "energy, eV": {"r²SCAN": 0.02, "PBEsol": 0.0, "RPBE": 0.0}, "in r²SCAN": {"parts": [{"part": "Si adatom", "height over the top": 0.16, "straight beneath": "Si, 4.7 down", "neighbours": {"Si": "1 at 2.48, 1 at 2.50, 1 at 2.54, 1 at 2.71, 1 at 2.97", "Ti": "1 at 2.74"}}], "its vibrations' entropy over form 1's, in k": 2.2, "its share of these defects at 300 °C": 0.81}}, {"form": 4, "energy, eV": {"r²SCAN": 0.05, "PBEsol": 0.34, "RPBE": 0.12}, "in r²SCAN": {"parts": [{"part": "Si adatom", "height over the top": -0.24, "straight beneath": "Si, 8.3 down", "neighbours": {"Si": "1 at 2.32, 1 at 2.43, 1 at 2.46, 1 at 2.51", "Ti": "1 at 2.82"}}], "other atoms far off any site, with that distance": [["Si", 1.91], ["Si", 0.75]], "its vibrations' entropy over form 1's, in k": -1.8, "its share of these defects at 300 °C": 0.01}}, {"form": 5, "energy, eV": {"r²SCAN": 0.11, "PBEsol": 0.11, "RPBE": 0.07}, "in r²SCAN": {"parts": [{"part": "Si adatom", "height over the top": 0.26, "straight beneath": "no atom", "neighbours": {"Si": "1 at 2.48, 1 at 2.58, 1 at 2.61, 1 at 2.66, 1 at 2.72", "Ti": "1 at 3.02"}}]}}, {"form": 6, "energy, eV": {"r²SCAN": 0.15, "PBEsol": 0.41, "RPBE": 0.25}, "in r²SCAN": {"parts": [{"part": "Si adatom", "height over the top": 0.25, "straight beneath": "no atom", "neighbours": {"Si": "1 at 2.34, 1 at 2.51, 1 at 2.57, 1 at 2.99, 1 at 3.02", "Ti": "1 at 2.68"}}], "other atoms far off any site, with that distance": [["Si", 1.55], ["Si", 1.35]]}}, {"form": 7, "energy, eV": {"r²SCAN": 0.48, "PBEsol": 0.78, "RPBE": 0.55}, "in r²SCAN": {"parts": [{"part": "Si adatom", "height over the top": 0.34, "straight beneath": "no atom", "neighbours": {"Si": "1 at 2.35, 1 at 2.41", "Ti": "1 at 2.75"}}], "other atoms far off any site, with that distance": [["Si", 1.59]]}}, {"form": 8, "energy, eV": {"r²SCAN": 0.5, "PBEsol": 0.98, "RPBE": 0.59}, "in r²SCAN": {"parts": [{"part": "Si adatom", "height over the top": 0.97, "straight beneath": "no atom", "neighbours": {"Si": "1 at 2.36, 1 at 2.40, 1 at 2.48"}}], "other atoms far off any site, with that distance": [["Si", 1.55], ["Si", 1.53]]}}], "hops, with energies likewise": [{"hop": 1, "from form": 3, "to form": 5, "moves": ["Si goes 0.83 Å"], "saddle, eV": {"r²SCAN": 0.12, "PBEsol": 0.09, "RPBE": 0.08}}, {"hop": 2, "from form": 1, "to form": 3, "moves": ["Si goes 1.51 Å"], "saddle, eV": {"r²SCAN": 0.18, "PBEsol": 0.24, "RPBE": 0.17}}, {"hop": 3, "from form": 8, "to form": 2, "moves": ["Si goes 1.28 Å"], "saddle, eV": {"r²SCAN": 0.54, "PBEsol": 0.97, "RPBE": 0.62}}, {"hop": 4, "from form": 2, "to form": 7, "moves": ["Si goes 1.67 Å, from off the sites to Si's site"], "saddle, eV": {"r²SCAN": 0.58, "PBEsol": 0.94, "RPBE": 0.67}}, {"hop": 5, "from form": 1, "to form": 7, "moves": ["Si goes 1.59 Å, from Si's site to off the sites"], "saddle, eV": {"r²SCAN": 0.6, "RPBE": 0.6}, "r²SCAN Vineyard prefactor from form 1, THz": 23.0, "note": "To within 0.15 Å, its saddle is also that of hop 6, and they share its rate in the diffusion."}, {"hop": 6, "from form": 3, "to form": 7, "moves": ["Si goes 1.63 Å, from Si's site to off the sites", "Si goes 0.96 Å"], "saddle, eV": {"r²SCAN": 0.6, "RPBE": 0.6}, "r²SCAN Vineyard prefactor from form 1, THz": 23.0, "note": "To within 0.15 Å, its saddle is also that of hop 5, and they share its rate in the diffusion."}, {"hop": 7, "from form": 3, "to form": 7, "moves": ["Si goes 2.37 Å, from Si's site to off the sites", "Si goes 1.49 Å"], "saddle, eV": {"r²SCAN": 0.64, "PBEsol": 0.65, "RPBE": 0.6}, "r²SCAN Vineyard prefactor from form 1, THz": 56.0}, {"hop": 8, "from form": 5, "to form": 1, "moves": ["Si goes 2.2 Å, from off the sites to Si's site", "Si goes 2.17 Å, from Si's site to off the sites"], "saddle, eV": {"r²SCAN": 0.63, "PBEsol": 0.98, "RPBE": 0.67}, "r²SCAN Vineyard prefactor from form 1, THz": 3.7}], "directions": {"along [-110]": {"note": "In r²SCAN the lowest routes run no nearer than 53° to this direction, and count by their component. To go straight that way takes a higher hop.", "the hops in one period of r²SCAN's route, each in some orientation and sense": [8, 2, 1], "limiting hop": {"r²SCAN": 8, "PBEsol": 6, "RPBE": 6}, "migration barrier, eV": {"r²SCAN": 0.63, "RPBE": 0.6}, "activation energy, with its formation, eV": {"r²SCAN": 1.39, "PBEsol": 1.29, "RPBE": 1.2, "spread": "0.20 eV, or 15% of their mean size"}, "rates": {"r²SCAN unstable mode, i THz": 3.6, "r²SCAN Vineyard prefactor from form 1, in the fixed cell, THz": 3.7, "prefactor in a method with another limiting hop or lowest form, from r²SCAN's vibrations of those, as used, THz": {"PBEsol": 2.4, "RPBE": 2.4}, "log10 of the passages over one such saddle each way, per second, over the number of defects in the lowest form": {"100 °C": {"r²SCAN": 4.0, "PBEsol": 2.1, "RPBE": 4.3, "spread": 2.2}, "300 °C": {"r²SCAN": 7.0, "PBEsol": 5.7, "RPBE": 7.1, "spread": 1.4}, "400 °C": {"r²SCAN": 7.8, "PBEsol": 6.7, "RPBE": 7.9, "spread": 1.2}}}, "log10 of the defect's own diffusion coefficient at 300 °C, in cm²/s": {"r²SCAN": -7.7, "PBEsol": -9.0, "RPBE": -7.7}, "log10 of δD, in cm³/s": {"100 °C": {"r²SCAN": -27.9, "PBEsol": -26.8, "RPBE": -25.6, "spread": 2.3}, "300 °C": {"r²SCAN": -21.4, "PBEsol": -20.7, "RPBE": -19.9, "spread": 1.5}, "400 °C": {"r²SCAN": -19.6, "PBEsol": -19.0, "RPBE": -18.3, "spread": 1.3}}, "limiting saddle, in r²SCAN": {"moving atoms": [{"element": "Si", "off the straight line": 0.06, "neighbours": {"Si": "2 at 2.30, 1 at 2.42, 1 at 2.47"}, "Bader charge": -0.08}, {"element": "Si", "off the straight line": 0.13, "neighbours": {"Si": "2 at 2.30, 1 at 2.34", "Ti": "1 at 2.60"}, "Bader charge": -0.33}], "structure": {"elements, in order": "Si24Ti12Si43Ti12", "positions": [[0.0867, 8.6343, 6.5], [0.0201, 6.1314, 6.7788], [-2.3586, 8.0484, 7.7083], [0.0654, 4.9144, 9.2886], [1.2867, 13.3697, 6.5], [1.2201, 10.8668, 6.7788], [-1.1586, 12.7838, 7.7083], [1.2654, 9.6498, 9.2886], [-4.6707, 8.6343, 6.5], [2.4201, 15.6023, 6.7788], [0.0414, 17.5193, 7.7083], [2.4654, 14.3853, 9.2886], [-3.4707, 13.3697, 6.5], [-3.5373, 10.8668, 6.7788], [1.1987, 3.3129, 7.7083], [-3.492, 9.6498, 9.2886], [4.844, 8.6343, 6.5], [-2.3373, 15.6023, 6.7788], [2.3987, 8.0484, 7.7083], [-2.292, 14.3853, 9.2886], [-1.1133, 3.8988, 6.5], [5.9774, 10.8668, 6.7788], [3.5987, 12.7838, 7.7083], [6.0227, 9.6498, 9.2886], [-2.336, 5.5229, 8.0337], [0.0427, 7.4399, 8.9632], [-1.136, 10.2583, 8.0337], [1.2427, 12.1753, 8.9632], [0.064, 14.9938, 8.0337], [-4.7147, 7.4399, 8.9632], [-5.8934, 10.2583, 8.0337], [-3.5147, 12.1753, 8.9632], [2.4213, 5.5229, 8.0337], [4.8, 7.4399, 8.9632], [3.6213, 10.2583, 8.0337], [-1.1573, 2.7044, 8.9632], [-2.3116, 6.8655, 10.1879], [-1.1805, 9.1168, 10.4583], [-0.01, 6.2578, 11.4045], [-1.1406, 7.9208, 12.8368], [3.5692, 6.7315, 15.0839], [2.2735, 12.1107, 14.2715], [-1.1073, 11.6112, 10.1821], [0.0313, 13.8457, 10.4713], [1.1843, 10.992, 11.4107], [0.0841, 12.6224, 12.8737], [1.1946, 9.7963, 13.9092], [4.409, 11.2966, 15.1289], [-3.6589, 7.3375, 14.279], [0.0883, 16.3471, 10.1917], [-5.9303, 9.1111, 10.47], [2.4059, 15.7128, 11.4217], [-5.8699, 7.8519, 12.8741], [2.3914, 14.49, 13.935], [-1.2706, 7.0245, 15.0316], [-2.2591, 12.1273, 14.3172], [1.2352, 2.1582, 10.1966], [2.3951, 4.3679, 10.4908], [-3.5454, 10.9893, 11.4252], [-4.6581, 12.5927, 12.9055], [-3.3777, 9.6682, 13.9262], [0.0222, 11.4621, 15.0772], [-1.2001, 16.7781, 14.331], [2.4456, 6.8655, 10.1908], [3.5909, 9.1014, 10.4819], [-2.3607, 15.7281, 11.4238], [3.6584, 7.8635, 12.9057], [-2.3657, 14.4927, 13.9556], [1.1919, 16.1779, 15.064], [0.3242, 1.7055, 15.0044], [3.6534, 11.5931, 10.2003], [-2.3593, 4.374, 10.4942], [6.0108, 10.9828, 11.4759], [-2.3714, 3.0983, 12.8451], [5.9597, 9.6702, 14.0613], [-4.4997, 11.3476, 15.0068], [1.2529, 7.4341, 14.376], [-1.0552, 3.5379, 14.8929], [0.0189, 5.3352, 13.9226], [1.2421, 8.4494, 11.7711], [-2.379, 5.6774, 12.7272], [2.4328, 13.1893, 11.7487], [-1.1686, 10.434, 12.6698], [-3.5379, 8.4548, 11.7232], [0.0085, 15.1422, 12.6828], [-2.321, 13.194, 11.767], [-5.897, 10.3708, 12.6947], [6.0074, 8.4568, 11.8001], [2.3697, 5.6708, 12.7028], [0.0416, 3.7403, 11.8572], [3.5521, 10.4039, 12.7007]]}}}, "across [-110]": {"note": "In r²SCAN the lowest routes run no nearer than 37° to this direction, and count by their component. To go straight that way takes a higher hop.", "the hops in one period of r²SCAN's route, each in some orientation and sense": [8, 2, 1], "limiting hop": {"r²SCAN": 8, "PBEsol": 8, "RPBE": 8}, "migration barrier, eV": {"r²SCAN": 0.63, "PBEsol": 0.98, "RPBE": 0.67, "spread": "0.35 eV, or 46% of their mean size"}, "activation energy, with its formation, eV": {"r²SCAN": 1.39, "PBEsol": 1.52, "RPBE": 1.26, "spread": "0.25 eV, or 18% of their mean size"}, "rates": {"r²SCAN unstable mode, i THz": 3.6, "r²SCAN Vineyard prefactor from form 1, in the fixed cell, THz": 3.7, "prefactor in a method with another limiting hop or lowest form, from r²SCAN's vibrations of those, as used, THz": {"PBEsol": 0.39, "RPBE": 0.39}, "log10 of the passages over one such saddle each way, per second, over the number of defects in the lowest form": {"100 °C": {"r²SCAN": 4.0, "PBEsol": -1.7, "RPBE": 2.6, "spread": 5.7}, "300 °C": {"r²SCAN": 7.0, "PBEsol": 2.9, "RPBE": 5.7, "spread": 4.1}, "400 °C": {"r²SCAN": 7.8, "PBEsol": 4.2, "RPBE": 6.6, "spread": 3.6}}}, "log10 of the defect's own diffusion coefficient at 300 °C, in cm²/s": {"r²SCAN": -8.6, "PBEsol": -11.7, "RPBE": -9.0}, "log10 of δD, in cm³/s": {"100 °C": {"r²SCAN": -28.8, "PBEsol": -30.6, "RPBE": -27.1, "spread": 3.5}, "300 °C": {"r²SCAN": -22.2, "PBEsol": -23.5, "RPBE": -21.2, "spread": 2.3}, "400 °C": {"r²SCAN": -20.4, "PBEsol": -21.5, "RPBE": -19.5, "spread": 2.0}}, "limiting saddle, in r²SCAN": {"moving atoms": [{"element": "Si", "off the straight line": 0.06, "neighbours": {"Si": "2 at 2.30, 1 at 2.42, 1 at 2.47"}, "Bader charge": -0.08}, {"element": "Si", "off the straight line": 0.13, "neighbours": {"Si": "2 at 2.30, 1 at 2.34", "Ti": "1 at 2.60"}, "Bader charge": -0.33}], "structure": {"elements, in order": "Si24Ti12Si43Ti12", "positions": [[0.0867, 8.6343, 6.5], [0.0201, 6.1314, 6.7788], [-2.3586, 8.0484, 7.7083], [0.0654, 4.9144, 9.2886], [1.2867, 13.3697, 6.5], [1.2201, 10.8668, 6.7788], [-1.1586, 12.7838, 7.7083], [1.2654, 9.6498, 9.2886], [-4.6707, 8.6343, 6.5], [2.4201, 15.6023, 6.7788], [0.0414, 17.5193, 7.7083], [2.4654, 14.3853, 9.2886], [-3.4707, 13.3697, 6.5], [-3.5373, 10.8668, 6.7788], [1.1987, 3.3129, 7.7083], [-3.492, 9.6498, 9.2886], [4.844, 8.6343, 6.5], [-2.3373, 15.6023, 6.7788], [2.3987, 8.0484, 7.7083], [-2.292, 14.3853, 9.2886], [-1.1133, 3.8988, 6.5], [5.9774, 10.8668, 6.7788], [3.5987, 12.7838, 7.7083], [6.0227, 9.6498, 9.2886], [-2.336, 5.5229, 8.0337], [0.0427, 7.4399, 8.9632], [-1.136, 10.2583, 8.0337], [1.2427, 12.1753, 8.9632], [0.064, 14.9938, 8.0337], [-4.7147, 7.4399, 8.9632], [-5.8934, 10.2583, 8.0337], [-3.5147, 12.1753, 8.9632], [2.4213, 5.5229, 8.0337], [4.8, 7.4399, 8.9632], [3.6213, 10.2583, 8.0337], [-1.1573, 2.7044, 8.9632], [-2.3116, 6.8655, 10.1879], [-1.1805, 9.1168, 10.4583], [-0.01, 6.2578, 11.4045], [-1.1406, 7.9208, 12.8368], [3.5692, 6.7315, 15.0839], [2.2735, 12.1107, 14.2715], [-1.1073, 11.6112, 10.1821], [0.0313, 13.8457, 10.4713], [1.1843, 10.992, 11.4107], [0.0841, 12.6224, 12.8737], [1.1946, 9.7963, 13.9092], [4.409, 11.2966, 15.1289], [-3.6589, 7.3375, 14.279], [0.0883, 16.3471, 10.1917], [-5.9303, 9.1111, 10.47], [2.4059, 15.7128, 11.4217], [-5.8699, 7.8519, 12.8741], [2.3914, 14.49, 13.935], [-1.2706, 7.0245, 15.0316], [-2.2591, 12.1273, 14.3172], [1.2352, 2.1582, 10.1966], [2.3951, 4.3679, 10.4908], [-3.5454, 10.9893, 11.4252], [-4.6581, 12.5927, 12.9055], [-3.3777, 9.6682, 13.9262], [0.0222, 11.4621, 15.0772], [-1.2001, 16.7781, 14.331], [2.4456, 6.8655, 10.1908], [3.5909, 9.1014, 10.4819], [-2.3607, 15.7281, 11.4238], [3.6584, 7.8635, 12.9057], [-2.3657, 14.4927, 13.9556], [1.1919, 16.1779, 15.064], [0.3242, 1.7055, 15.0044], [3.6534, 11.5931, 10.2003], [-2.3593, 4.374, 10.4942], [6.0108, 10.9828, 11.4759], [-2.3714, 3.0983, 12.8451], [5.9597, 9.6702, 14.0613], [-4.4997, 11.3476, 15.0068], [1.2529, 7.4341, 14.376], [-1.0552, 3.5379, 14.8929], [0.0189, 5.3352, 13.9226], [1.2421, 8.4494, 11.7711], [-2.379, 5.6774, 12.7272], [2.4328, 13.1893, 11.7487], [-1.1686, 10.434, 12.6698], [-3.5379, 8.4548, 11.7232], [0.0085, 15.1422, 12.6828], [-2.321, 13.194, 11.767], [-5.897, 10.3708, 12.6947], [6.0074, 8.4568, 11.8001], [2.3697, 5.6708, 12.7028], [0.0416, 3.7403, 11.8572], [3.5521, 10.4039, 12.7007]]}}}}, "for reference, copper's adatom on (111), calculated alike": {"migration barrier, eV": {"r²SCAN": 0.05, "PBEsol": 0.05, "RPBE": 0.05}, "activation energy, with its formation, eV": {"r²SCAN": 0.94, "PBEsol": 0.99, "RPBE": 0.75}}, "doubts": ["Some of these results are doubtful; see the notes after them."], "notes_on_the_results": {"doubts": ["The potential's search left paths untried or unsettled that might be lower."]}, "run_times": ["r²SCAN relaxation of the crystal, and its stresses in each functional, in the DFT code (6 atoms): 114 s on 16 vCPUs (AMD EPYC).", "r²SCAN relaxation of the clean face in the DFT code (15 atoms): 11 s on 16 vCPUs (AMD EPYC).", "r²SCAN relaxation (90 atoms): 44 s on 16 vCPUs (Intel Xeon).", "r²SCAN single point, with a search for lower electronic states, in the DFT code, 8 runs (90 to 91 atoms): 289 to 672 s each on 16 vCPUs (AMD EPYC, Intel Xeon).", "PBEsol single point, with a search for lower electronic states, in the DFT code, 9 runs (90 to 91 atoms): 97 to 363 s each on 16 vCPUs (AMD EPYC, Intel Xeon).", "RPBE single point, with a search for lower electronic states, in the DFT code, 8 runs (90 to 91 atoms): 171 to 460 s each on 16 vCPUs (AMD EPYC, Intel Xeon).", "r²SCAN vibrations in the DFT code (90 atoms): 1,108 s on 16 vCPUs (AMD EPYC).", "search for forms and paths on a learned potential (91 atoms): 7,090 s on 16 vCPUs (Intel Xeon).", "r²SCAN single points on proposed structures in the DFT code, 8 runs (91 atoms): 13 to 25 s each on one H100.", "r²SCAN relaxation, 14 runs (91 atoms): 9 to 16 s each on one H100.", "r²SCAN climbing-image elastic band in the DFT code, 12 runs (91 atoms): 20 to 42 s each on one H100.", "r²SCAN climbing-image elastic band in the DFT code (91 atoms): 303 s on 16 vCPUs (Intel Xeon).", "RPBE single point, with a search for lower electronic states, in the DFT code, 9 runs (91 atoms): 14 to 27 s each on one H100.", "r²SCAN single point, with a search for lower electronic states, in the DFT code, 9 runs (91 atoms): 19 to 26 s each on one H100.", "r²SCAN vibrations, for some of the atoms, in the DFT code, 12 runs (91 atoms): 69 to 89 s each on one H100.", "PBEsol single point, with a search for lower electronic states, in the DFT code, 8 runs (91 atoms): 17 to 26 s each on one H100."]}